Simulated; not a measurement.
{"series": "Exchange of hydroxide, oxide or water for Cl⁻, and a proton, to give M(VI) with 2 × chloride, at a net charge of −1", "what_changes": "the element M", "about": "These values are gathered from the members' own records, and the series may have further members that aren't given here. A pair of members is compared in the methods that have both. The methods disagree on it if two put it in opposite orders, each by more than any stated margin, and it's otherwise too close to tell if one is within that margin. Signs are counted likewise. A percentage is null where the mean size is within the margin. Agreement between methods doesn't show that they're right.", "quantities": [{"quantity": "log₁₀ K of exchange, with 12 outer waters", "methods_and_checks": ["Single points in def2-TZVPD and SMD water, with any CCSD(T) in a local approximation (DLPNO) and near its basis limit, on B3LYP-D4's structures and vibrations of the lowest forms that a learned potential proposed, at 25 °C. Any CCSD(T) has ωB97M-V's outer waters. All methods share their arrangements, which scatter by about 6 kJ/mol a solute, so small differences between members may be chance. We found too few measured constants of this sort to check it. As a rough guide, this is the check of our binding constants. Against 553 binding constants that were measured, or follow from measured constants, ωB97M-V's values with 12 outer waters were 2.5 powers of ten off on average (50% of their mean size), with a mean error of +1.8.", "The local approximation can err more for a metal's oxo ions than for other species. On seven such reactions it was within 0.04 eV of canonical CCSD(T) for four, and off by 1.0, 2.2 and 2.3 powers of ten for the rest, the last being for HMnO₄'s pKa with no outer waters, which it puts at −2.0 against the canonical −4.3 (about 50% off)."], "members": [{"member": "Cr", "note": "[CrO₃Cl]⁻ + Cl⁻ + H⁺ ⇌ [CrO₂Cl₂(OH)]⁻. Its record lists a doubt.", "ωB97M-V": -11.7, "PBE0-D3(BJ)": -14.1, "r²SCAN-D4": -13.5}, {"member": "Mo", "note": "[MoO₃Cl]⁻ + Cl⁻ + H₂O + H⁺ ⇌ [MoO₂Cl₂(OH)(H₂O)]⁻.", "ωB97M-V": -2.3, "r²SCAN-D4": -4.0, "CCSD(T)": -1.9}, {"member": "W", "note": "[WO₂Cl(OH)₂(H₂O)]⁻ + Cl⁻ + H⁺ ⇌ [WO₂Cl₂(OH)(H₂O)]⁻ + H₂O.", "ωB97M-V": -3.8, "PBE0-D3(BJ)": -4.3, "r²SCAN-D4": -6.7}]}, {"quantity": "log₁₀ K of exchange, with no outer waters", "methods_and_checks": ["Single points in def2-TZVPD and SMD water, with any CCSD(T) in a local approximation (DLPNO) and near its basis limit, on B3LYP-D4's structures and vibrations of the lowest forms that a learned potential proposed, at 25 °C. Each species' form was chosen by ωB97M-V, allowing for outer waters, and so needn't be its lowest without them, or in another method. We found too few measured constants of this sort to check it. As a rough guide, this is the check of our binding constants. Against 553 binding constants that were measured, or follow from measured constants, ωB97M-V's values with no outer waters were 9.3 powers of ten off on average (185% of their mean size), with a mean error of +9.3.", "The local approximation can err more for a metal's oxo ions than for other species. On seven such reactions it was within 0.04 eV of canonical CCSD(T) for four, and off by 1.0, 2.2 and 2.3 powers of ten for the rest, the last being for HMnO₄'s pKa with no outer waters, which it puts at −2.0 against the canonical −4.3 (about 50% off)."], "members": [{"member": "Cr", "note": "[CrO₃Cl]⁻ + Cl⁻ + H⁺ ⇌ [CrO₂Cl₂(OH)]⁻. Its record lists a doubt.", "ωB97M-V": -10.2, "PBE0-D3(BJ)": -8.0, "r²SCAN-D4": -8.4, "LC-ωPBE-D3(BJ)": -7.9}, {"member": "Mo", "note": "[MoO₃Cl]⁻ + Cl⁻ + H₂O + H⁺ ⇌ [MoO₂Cl₂(OH)(H₂O)]⁻.", "ωB97M-V": 0.1, "PBE0-D3(BJ)": 1.4, "r²SCAN-D4": 2.0, "LC-ωPBE-D3(BJ)": 2.5, "CCSD(T)": 2.1}, {"member": "W", "note": "[WO₂Cl(OH)₂(H₂O)]⁻ + Cl⁻ + H⁺ ⇌ [WO₂Cl₂(OH)(H₂O)]⁻ + H₂O.", "ωB97M-V": 3.0, "PBE0-D3(BJ)": 6.2, "r²SCAN-D4": 4.7, "LC-ωPBE-D3(BJ)": 6.2}]}, {"quantity": "the product's shortest bond from the centre to that ligand, in Å", "methods_and_checks": ["B3LYP-D4 in C-PCM water, with no outer waters. Each species' form was chosen by ωB97M-V, allowing for outer waters, and so needn't be its lowest without them, or in another method."], "members": [{"member": "Cr", "note": "In [CrO₂Cl₂(OH)]⁻.", "B3LYP-D4": 2.304}, {"member": "Mo", "note": "In [MoO₂Cl₂(OH)(H₂O)]⁻.", "B3LYP-D4": 2.429}, {"member": "W", "note": "In [WO₂Cl₂(OH)(H₂O)]⁻.", "B3LYP-D4": 2.417}]}]}